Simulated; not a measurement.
{"formula": "MgB12", "space_group": "Fm-3m", "property": "orbital make-up of the electronic states", "method": {"name": "r²SCAN, with Löwdin's projections of the states", "program": "our DFT code", "known_error": "In our tests on 61 crystals, our DFT code and VASP agreed within 0.05 eV on a centre and 1 point on a share nine times in ten, but another choice of orbitals often changes a share by 10 to 60% of itself, and typically moves a centre by 0.1 eV, or by 0.3 for an early metal's d and 0.7 for a metal's p."}, "notes": ["Our DFT code projects the states on free atoms' orbitals, made orthogonal by Löwdin's method, and our own script averages over energy, so counts and shares are approximate.", "A shell's centre is the mean energy of the middle 80% of its filled states, over all its element's atoms, and its marks are the means around their 10% and 90% points. Its count includes its share of the bonds, so a formally empty shell has one too.", "Energies are from the valence-band top, and states are counted down to −17 eV. A shell may have gaps between its marks, so its centre is a mean and needn't be a level. Weight in a distant band can pull a mark far out, and the centre too.", "The shares of the highest filled and the lowest empty state are means over any states that are degenerate with them. Those within 0.3 eV can differ, since a flatter band nearby can outweigh that state.", "The rest of the states lies in shells that aren't named, such as most elements' outer s, or in no orbital, as between the atoms. Most metals' empty p shells aren't projected on, so their neighbours' counts and shares take in part of that weight."], "values": {"filled_shells": {"B 2p": {"electrons_per_atom": 2.4, "centre_eV": -4.62, "lower_mark_eV": -10.6, "upper_mark_eV": -1.1}}, "shares_within_0.3_eV_of_the_valence_band_top_percent": {"B 2p": 96, "the rest": 4}, "shares_within_0.3_eV_of_the_conduction_band_bottom_percent": {"B 2p": 96, "the rest": 4}, "shares_of_the_highest_filled_state_percent": {"B 2p": 95, "the rest": 5}, "shares_of_the_lowest_empty_state_percent": {"B 2p": 95, "the rest": 5}}, "structure": {"cell": {"a": 7.421}, "sites": [["Mg", "4a", 0, 0, 0], ["B", "48i", 0.5, 0.1687, 0.1687]], "relaxed_in": "r²SCAN", "starting_structure": "a calculated one from the Open Quantum Materials Database"}, "ground_state": {"method": "r²SCAN", "program": "our DFT code", "energy_above_hull_meV_per_atom": 90, "magnetic_order": "none"}, "notes_on_the_results": {"notes": ["The remaining notes are on the crystal's structure and ground state.", "At its size, the gap in r²SCAN is typically 20 to 40% too narrow, by our tests, and can be under half the real one."]}, "run_times": {"this_property": ["Our DFT code, r²SCAN single point with density of states (13 atoms, 7×7×7 k-mesh, 13×13×13 k-mesh for the density of states): 4 s on 16 vCPUs (AMD EPYC)."]}}